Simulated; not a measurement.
{"formula": "Ca3Si4", "space_group": "Immm", "property": "optical response and colour of a metal", "method": {"name": "r²SCAN", "program": "dft", "known_error": "In our tests on 21 metals, its reflectance near 633 nm missed the measured one by 4 percentage points in the median, but by 19 to 28 in copper, TiN and AuAl₂, and in an earlier test by 38 in VN."}, "notes": ["The spectrum is that of independent particles, without local fields or spin–orbit coupling. The free electrons' damping isn't calculated, but taken as 0.1 eV. The transitions between bands are smeared by 0.1 eV, and their lifetimes, which would smooth peaks and dips, are left out.", "A reflectance is a flat surface's at normal incidence, and the colour is that of its mirror reflection in daylight. They and ε are means over polarisations. The film is free-standing and has that mean ε, and the sunlight is AM1.5G. The sphere is far smaller than the wavelength, and a value for a range is a mean over photon energy. The dip is the lowest clear local minimum from 390 to 750 nm, and its place is only rough.", "The lowest plasmon is taken as the first energy at which ε₁ rises through zero with an ε₂ under 2, or under 5 if that zero is sharp. The strongest peak of energy loss can lie far higher. Over 8 eV ε₁ often grazes zero, so the plasmon can be many eV wide, and another zero could have counted. Its energy hasn't been tested against measurement."], "caution": "The crystal's structure or ground state is in some doubt; see the notes after the results.", "structure": {"cell": {"a": 3.89, "b": 4.502, "c": 17.836}, "sites": [["Ca", "2a", 0, 0, 0], ["Ca", "4j", 0.5, 0, 0.1839], ["Si", "4i", 0, 0, 0.4334], ["Si", "4j", 0.5, 0, 0.3569]], "relaxed_in": "r²SCAN", "starting_structure": "a guess, made by putting other elements into a known structure and scaling its cell"}, "values": {"unscreened_plasma_energy_of_free_electrons_eV": 3.53, "least_unscreened_plasma_energy_over_polarisations_eV": 2.76, "polarisation_of_plasmon_and_onset": "along a", "lowest_plasmon_eV": 13.62, "interband_onset_eV": null, "reflectance_percent": {"450 nm": 37, "550 nm": 28, "633 nm": 25, "650 nm": 27}, "permittivity_at_633_nm": {"ε1": 3.3, "ε2": 5.0}, "dip_in_reflectance": {"wavelength_nm": 620, "reflectance_percent": 25}, "interband_ε2": {"0.5 eV": 20, "0.75 eV": 23, "1 eV": 23, "1.25 eV": 12, "1.5 eV": 8.3, "2 eV": 4.8, "3 eV": 14, "5 eV": 7.9}, "colour_CIELAB": {"L*": 59, "a*": 3, "b*": -12, "C*": 13}, "sunlight_absorbed_by_an_opaque_piece_percent": 56, "daylight_through_a_10_nm_film_percent": 55, "width_of_hyperbolic_range_eV": 0.0, "absorption_of_a_small_sphere_in_water_um2_per_um3": {"400 to 700 nm": 11, "700 to 1350 nm": 13}, "mean_interband_ε2_from_800_to_2500_nm": 17}, "ground_state": {"method": "r²SCAN", "program": "dft", "energy_above_hull_meV_per_atom": 26, "magnetic_order": "none"}, "notes_on_the_results": {"notes": ["The free electrons' plasma energy is 3.53 eV (4.7 along a, 2.8 along b and 2.9 along c). The plasmon is given for light polarised along a, where the crystal conducts best. That polarisation's ε₁ first rises through zero at 1.69 eV, but with an ε₂ of 6.1 that is too damped to count as a plasmon. The lowest zero that is sharp, or has little loss, is the plasmon at 13.62 eV.", "Up to 8 eV, the mean ε₂ of the transitions between bands has local peaks of 25 at 0.9 eV and 17 at 3.4 eV. For light polarised along a, the ε₂ of the transitions between bands is already over 1 at 0.3 eV, the lowest energy that is looked at, so no onset is given. A clear window, in which it stays under 1 just above the plasmon, is looked for only where the plasmon lies under 5 eV.", "At 633 nm, by axis, ε is 4.2 + 4.8i along a, 4.7 + 3.6i along b and 1.1 + 6.5i along c. Depending on the polarisation, it reflects 23% along a, 20% along b and 32% along c, a contrast of 12 points.", "Between 0.5 and 5 eV, a small sphere of it in water absorbs with its most prominent peak at 1.50 eV, where its cross-section for each volume is 20 μm² per μm³ and ε is −1.5 + 4.6i for the polarisation that absorbs most. By 5 eV that cross-section has risen further, to 64. The sphere's plasmon needs ε₁ near −3.5 and a small ε₂.", "From 3.49 eV to 4.83 eV, ε₁ is negative for one polarisation and positive for another, and that is the widest of several such stretches. But to count as hyperbolic it has to be larger in size than ε₂ in both, and no such range is 0.05 eV wide. Within that stretch it comes nearest at 4.01 eV, where ε is −6.7 + 15i along a, 5.2 + 11i along b and −2.5 + 13i along c.", "The remaining notes are on the crystal's structure and ground state.", "The crystal lies 26 meV per atom above another structure of this formula, one from the Materials Project in space group P6_3/m."]}, "run_times": {"this_property": ["r²SCAN single point with independent-particle optics (7 atoms, 400 k-points, 85 bands, k·p interpolation between the k-points): 79 s on 4 vCPUs (AMD EPYC)."]}}